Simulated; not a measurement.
{"formula": "Ba4Fe2PtO10", "space_group": "Cmce", "property": "Bader charges", "method": {"name": "r²SCAN+U (U = 2.5 eV on Fe), with Bader's analysis of the density", "program": "our DFT code", "known_error": "In our tests on over 100 crystals, our DFT code's and VASP's mean charges of an element differed by 0.01 e in the median, and by about 0.3 e at most, in perchlorates, where our DFT code's match a calculation with all the electrons."}, "notes": ["A Bader charge is not an oxidation state: in a salt it's usually smaller, and in an alloy it also counts how the atoms share the space.", "Our own script averages the atoms' charges, and gives any maximum of the density on a bond between two like atoms of a non-metal or metalloid to those atoms.", "The values leave out spin–orbit coupling.", "The remaining notes are on the crystal's structure and ground state.", "In our tests on oxides, the gap in r²SCAN with a U missed measured ones by 0.5 eV on average, and was about as often too wide as too narrow.", "r²SCAN+U can choose the wrong magnetic order, or give one to a crystal that really has none."], "caution": "The crystal's structure or ground state is in some doubt; see the notes after the results.", "structure": {"cell": {"a": 5.764, "b": 13.171, "c": 13.132}, "sites": [["Ba", "8f", 0, 0.0313, 0.3601], ["Ba", "8f", 0, 0.2389, 0.1116], ["Fe", "8f", 0, 0.1331, 0.8443], ["Pt", "4a", 0, 0, 0], ["O", "8e", 0.25, 0.3759, 0.25], ["O", "8f", 0, 0.0267, 0.151], ["O", "8f", 0, 0.2296, 0.3443], ["O", "16g", 0.2266, 0.1103, 0.9632]], "relaxed_in": "r²SCAN+U (U = 2.5 eV on Fe)", "starting_structure": "a guess, made by putting other elements into another crystal's structure, and relaxing or resizing it with learned potentials"}, "values": {"mean_charges_e": {"Ba": 1.61, "Fe": 1.89, "Pt": 1.5, "O": -1.17}, "mean_basin_volumes_Å3": {"Ba": 22.8, "Fe": 7.0, "Pt": 11.9, "O": 13.2}}, "ground_state": {"method": "r²SCAN+U", "program": "our DFT code", "energy_above_hull_meV_per_atom": 0, "magnetic_order": "ferromagnetic", "kind_of_order_is_decided_in_this_method": false}, "notes_on_the_results": {"notes": ["The remaining notes are on the crystal's structure and ground state.", "The magnetic order is undecided, since the lowest states are too close to rank with confidence.", "The gap depends on the order: in r²SCAN+U and on the same k-points, another state, with opposed spins and no net moment, has a gap that is 0.07 eV wider."]}, "run_times": {"this_property": ["Our DFT code, r²SCAN+U single point with Bader charges (34 atoms, 80 k-points, spin-polarised): 61 s on 16 vCPUs (AMD EPYC)."]}}